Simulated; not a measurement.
{"formula": "Sc4Co2IrCu", "space_group": "R-3m", "property": "magnetocrystalline anisotropy and orbital moments", "method": {"name": "r²SCAN with spin–orbit coupling, in the projected form, by second variation, summed by tetrahedra", "program": "dft", "known_error": "On 20 ferromagnetic metals in our tests, given their measured structures and orders, it had the measured easy direction for 16 and the anisotropy constant within a factor of two for 10, but another order can reverse its sign. r²SCAN has no unique form for spins that can tilt. On 60 random magnets with small cells, in the DFT code but with smearing, older PAW data and coarser k-meshes, the spin–orbit part in its multicollinear form, which we trust less, differed from the projected form's by a median of 21%, and had the other sign for 6. In the projected form, second variation came within 10% of self-consistent runs for 56 of the 58 of those that had both."}, "notes": ["With so heavy an element, second variation can be a third off a self-consistent result.", "The anisotropy is for 0 K, and includes the dipolar energy. We haven't tested the orbital moments against measurements.", "The remaining notes are on the crystal's structure and ground state.", "r²SCAN puts the magnetic metals Cr, Fe and Co too low in energy beside many of their compounds, so one that has been made can seem unstable, most of all where that element is among its competing phases.", "r²SCAN can give a metal moments that are too large, or that the real one lacks, and can choose the wrong order."], "structure": {"cell": {"a": 4.521, "c": 22.203}, "sites": [["Sc", "6c", 0, 0, 0.1233], ["Sc", "6c", 0, 0, 0.3737], ["Co", "6c", 0, 0, 0.25], ["Ir", "3a", 0, 0, 0], ["Cu", "3b", 0, 0, 0.5]], "relaxed_in": "r²SCAN", "starting_structure": "a calculated one from the Alexandria database"}, "values": {"anisotropy_constant_MJ_per_m3": 0.38, "anisotropy_energy_meV_per_magnetic_atom": 0.16, "easy_axis": "a", "hard_axis": "[0.50 1 −0.17]", "direction_is_clear_of_the_k_point_error": true, "orbital_moments_μB": {"spins along a": {"Co": 0.056}, "spins along [0.50 1 0.19]": {"Co": 0.055}}}, "ground_state": {"method": "r²SCAN", "program": "dft", "energy_above_hull_meV_per_atom": 21, "magnetic_order": "antiferromagnetic"}, "notes_on_the_results": {"notes": ["In the calculated order, spins are opposed in 2/3 of the Co–Co pairs at 4.52 Å and in none at 6.40 Å. The real crystal's pattern can be another.", "Spin–orbit coupling is added to the collinear state by second variation. In r²SCAN the spin moments within atomic spheres are Co ±1.47, Ir ±0.06 μB.", "The easiest direction is a. Spins along [0.50 1 0.19] cost 0.155 meV per magnetic atom more, and along [0.50 1 −0.17], the hardest, 0.584. The barrier between the first two is K = 0.380 MJ/m³, to within about 0.066 from the k-points and how they are summed. The order has less symmetry than the crystal, and this is for the domain whose spins are reversed by the shortest step along [110] and kept by that along a.", "In meV per magnetic atom, the energy along [0.50 1 0.19] less that along a is made of +0.170 from spin–orbit coupling in second variation with smearing, −0.015 from removing the smearing and +0.000 from the dipolar fields between the atoms (without a sample's shape). Half the change in each element's spin–orbit energy is Sc +0.000, Co +0.013, Ir +0.169, Cu −0.016. That splits what two elements cause together equally between them, and would add up to the first part if second order were exact.", "Orbital moments are means over a site's atoms, projected on orthogonalised (Löwdin) atomic orbitals, in second variation, and positive where parallel to the atom's spin.", "The dipolar part is summed over the spin density of the run without spin–orbit coupling. It leaves out each atom's field on itself, taking an atom to be all the points that lie nearest to it.", "In its projected form, r²SCAN sees the spin density only along the direction that is being tested, so a tilt of the spins away from that direction has no exchange field.", "The finest k-mesh has 3,456 points. The directions' energies are summed on it by tetrahedra, which have no smearing but converge more slowly with the k-mesh. The density, the spin and orbital moments and the elements' shares have a Gaussian smearing of 0.1 eV. The PAW data and the cutoff, of 627 eV, are the defaults of the DFT code."]}, "run_times": {"this_property": ["r²SCAN single point (16 atoms, 128 k-points, spin-polarised): 90 s on 8 vCPUs (Intel Xeon).", "NumPy and SciPy, dipolar sum over the spin density: 9 s on 8 vCPUs (Intel Xeon).", "r²SCAN single point with force-theorem magnetic anisotropy, continued from the converged state, 2 runs (16 atoms, 128 k-points, spin-polarised): 11 min (1,024-point k-mesh for the non-self-consistent bands) and 26 min (3,456-point k-mesh for the non-self-consistent bands) on 8 vCPUs (Intel Xeon).", "Together these used 5.2 vCPU-hours."]}}